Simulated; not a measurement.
{"formula": "Sc2(CN2)3", "space_group": "R-3c", "property": "pair of antisites", "of": {"defect": "C and N on each other's sites", "charge": 0}, "method": {"name": "r²SCAN supercell, relaxed in a fixed cell", "program": "dft", "known_error": "It wasn't checked against measurement; in our tests larger cells changed it by up to 0.52 eV, and may change it by more where the two atoms aren't neighbours or leave their sites."}, "notes": ["Two nearby atoms of unlike elements, from among C and N, were exchanged in a supercell of 66 atoms that repeats every 10.2 Å, and all atoms were relaxed in the fixed cell.", "Only the neutral defect was calculated, though in a crystal with a gap a charged one may cost less.", "The remaining notes are on the crystal's structure and ground state.", "The gap in r²SCAN is typically 20 to 30% too narrow, by our tests."], "caution": "Some of these results are doubtful; see the notes after them.", "structure": {"cell": {"a": 5.958, "c": 28.96}, "sites": [["Sc", "12c", 0, 0, 0.1649], ["C", "18e", 0.3026, 0, 0.25], ["N", "36f", 0.0011, 0.4021, 0.957]], "relaxed_in": "r²SCAN", "starting_structure": "a calculated one from the Materials Project"}, "values": {"energy_to_exchange_two_nearby_atoms_eV": 2.89}, "ground_state": {"method": "r²SCAN", "program": "dft", "energy_above_hull_meV_per_atom": 0, "magnetic_order": "none"}, "notes_on_the_results": {"notes": ["The pair is C–N (1.22 Å), whose exchange takes 2.89 eV.", "The mean distance to the atoms that were nearest to each site goes from 1.22 to 1.21 Å with N on C's site (1 C and 1 N) and from 1.22 to 1.19 Å with C on N's site (1 N).", "The crystal's gap in r²SCAN is 3.68 eV, and the swap leaves 2.0 electrons in it, about 0.4 eV above the valence band. Its empty levels lie down to about 0.1 eV under the conduction band, and further filled levels lie up to about 0.1 eV above the valence band.", "A learned potential (PET-OMat) gave DFT its first guess, and found no other low minimum by pushing the atoms around this pair, leaving aside any in which it goes back. The relaxation kept any symmetry that the pair has, which may be all that stops its atoms from going back."]}, "run_times": {"this_property": ["The learned potential PET-OMat, relaxations of a supercell with an antisite pair (66 atoms, 1 defect position): 68 s on 16 vCPUs (Intel Xeon).", "r²SCAN relaxation in a fixed cell, 2 runs (66 atoms, 8 k-points, 6 steps): 22 to 27 s each on 16 vCPUs (AMD EPYC).", "r²SCAN single point, 3 runs (66 atoms): from 22 s (8 k-points, spin-polarised) to 33 s (3×3×3 k-mesh) on 16 vCPUs (AMD EPYC), summing to 78 s.", "r²SCAN single point, 2 runs (22 atoms): 7 s (24 k-points) and 13 s (81 k-points) on 4 vCPUs (AMD EPYC).", "Together these used 53 vCPU-minutes.", "Its runs, timed or not, include those on the perfect crystal."]}}